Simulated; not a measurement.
{"title": "Neutral ligand's displacement, on β-Si₃N₄(0001) with 6.0 NH₂ and 6.0 NH per nm²: a surface N displaces CO from Ni(CO)₄", "sort": "neutral ligand's displacement", "process": "Steps of this sort occur in a precursor's half-cycle of atomic layer deposition. These molecules and this surface are one of many combinations that were calculated for comparison, and need not be a working process.", "equation": "Ni(CO)₄ → Ni(CO)₃* + CO", "notation": "A star marks what is bound to the surface. CO is carbonyl.", "surface": "β-Si₃N₄(0001) with 6.0 NH₂ and 6.0 NH per nm²", "molecules": ["Ni(CO)₄, tetracarbonylnickel", "CO, carbon monoxide"], "series": [{"series": "on several surfaces: a surface X displaces CO from Ni(CO)₄", "what_changes": "the surface", "here": "β-Si₃N₄(0001) with 6.0 NH₂ and 6.0 NH per nm²"}], "method": {"slab": "The slab was cut from the bulk crystal, with five atomic planes. Its lowest layers are held at the bulk's places, and their cut bonds are capped with H. Its top was annealed with the learned potential PET-MAD-S 1.6, and r²SCAN+rVV10 then chose among several forms. The cell has r²SCAN+rVV10's own lattice constants. The crystal's own narrow channels run straight through the slab, to its held back. For this record DFT relaxed all but the 60 held atoms of the slab's 159 (Si₄₅N₆₉H₄₅), in a periodic cell of 13.16 by 13.16 Å at 120° (1.50 nm²) that is 27.5 Å high.", "dft": "Plane-wave PAW DFT in our DFT code, with a cutoff of 540 eV (around which the plane waves fade out), the Γ point alone, Gaussian smearing of 0.01 eV and a dipole correction. Each gas is one molecule in a box, at the same cutoff. Structures were converged on r²SCAN+rVV10's own forces, to 0.03 eV/Å unless a doubt says otherwise, by our optimiser, in which a learned potential only chooses the next point. Each energy is then a single point with a search for lower electronic states, magnetic ones included. The values in HSE06-D3(BJ), rev-vdW-DF2, RPBE and ωB97M-V are such single points on r²SCAN+rVV10's structures, and not those methods' own minima or saddles. RPBE has no dispersion term, so can put a state that dispersion binds, as it does a large adsorbed molecule, far too high.", "search": "Paths were searched with the potential PET-MAD (PET-MAD-S 1.6, learned from r²SCAN without spin), with D3(BJ) added. From 12 choices of reacting atoms it relaxed 224 poses with the bonds half made, tried to climb from 33 of them to saddles, and drove the bonds from 20 other starts, and found 4 paths, repeats included. The choices were of these sorts: at an NH₂ bonded to one Si; at an N atom bonded to three Si; at an NH bonded to two Si. A second learned potential made 156 further searches for saddles and relaxed 200 poses of the adsorbed gas. The path that is given began as the second potential's proposal. 4 of the lowest paths were then tried in DFT. The record gives one that runs downhill from the gas if there is one, and otherwise the lowest, preferring those without side reactions. Each saddle has a negative curvature in DFT, and was followed down on both sides. A lower path, or another reaction altogether, may exist. Any barrier between the gas and the path's start wasn't searched for in DFT.", "clusters": "A value “on a cluster” is the slab's in ωB97M-V, plus the named method's less ωB97M-V's on C4H5NNiO4Si, which is cut from each structure around the reacting atoms, with H on its 3 cut bonds. A gas is its own cluster. Those runs are our DFT code's, all-electron and scalar-relativistic, with the functionals in x2c-TZVPPall with added diffuse functions, and with no counterpoise correction. CCSD(T) is on restricted Hartree–Fock orbitals, with a frozen core and frozen natural orbitals, in x2c-TZVPPall, and MP2 adds the step to x2c-QZVPPall with diffuse functions, without extrapolating. Whatever the cluster leaves out, such as most of a molecule's binding by dispersion, stays the hybrid's. As a test of the cut, the change from r²SCAN+rVV10 to ωB97M-V in the barrier differs by 0.02 eV between cluster and slab, or 2% of that value.", "zero_point_terms": "They are harmonic, from the vibrations of 13 atoms at and around the reacting bonds, with all the others held. Each is for r²SCAN+rVV10's own states, and needn't suit a method whose value is between others.", "warnings": "The optimiser's points go through the program's interface for dynamics, which can warn of a trajectory's energy whenever the search jumps to an unrelated structure. A real change of electronic state at a given structure shows against its single point, and is then listed as a doubt."}, "known_errors": ["This sort of step hasn't been checked against measurements. Where 17 of our saddles' energies from the gas were set against experiments, mostly for small molecules on silicon and metals, r²SCAN+rVV10 was off by 0.38 eV on average (70% of their mean size), and too low in 16. On the same structures the error was 0.30 eV (55%) in rev-vdW-DF2, 0.28 eV (51%) in RPBE.", "In 97 random steps of this kind, searched with one potential, a second search with twice the tries found a path more than 0.1 eV lower, or one with no barrier, in 16, where barriers averaged 0.9 eV. Three slower ones hadn't ended, and neither search can find a mechanism that wasn't among its routes.", "On our structures, mostly of non-metals, VASP's single points repeated 133 of r²SCAN+rVV10's barriers to 0.008 eV on average (1% of their mean size), and 159 reaction energies to 0.012 eV (1%). A finer k-mesh moved such values by under 0.01 eV on average (under 1%), and by 0.17 eV at most.", "Energies are electronic ones, extrapolated to no smearing, with no zero-point, thermal or entropy terms and no spin–orbit coupling. They hold for this slab and coverage, and the slab's size wasn't varied for this case."], "reacting_bonds": {"site_and_mechanism": "at an NH₂ bonded to one Si", "bonds_to_form": ["Ni160–N134"], "bonds_to_break": ["Ni160–C161"]}, "outcome": "One saddle was found on the path.", "values": [{"quantity": "barrier", "definition": "The energy of the saddle less that of the path's start.", "eV": {"r²SCAN+rVV10": 1.18, "CCSD(T) on a cluster": null, "HSE06-D3(BJ)": 0.99, "rev-vdW-DF2": 1.09, "RPBE": 1.15, "ωB97M-V": 0.91}, "agreement": "The slab's 4 methods with dispersion span 0.27 eV, or 23% of r²SCAN+rVV10's value.", "zero_point_term_to_add_eV": {"r²SCAN+rVV10": -0.07}}, {"quantity": "saddle's energy from the gas", "definition": "The energy of the saddle less that of the reactants apart. It's negative where the saddle lies below the gas's level.", "eV": {"r²SCAN+rVV10": 0.76, "CCSD(T) on a cluster": null, "HSE06-D3(BJ)": 0.54, "rev-vdW-DF2": 0.77, "RPBE": 1.38, "ωB97M-V": 0.49}, "agreement": "The slab's 4 methods with dispersion agree on the sign, and span 0.28 eV, or 37% of r²SCAN+rVV10's value. RPBE, without dispersion, has the same sign as r²SCAN+rVV10.", "zero_point_term_to_add_eV": {"r²SCAN+rVV10": -0.06}}, {"quantity": "reverse barrier", "definition": "The energy of the saddle less that of the path's end.", "eV": {"r²SCAN+rVV10": 0.4, "CCSD(T) on a cluster": null, "HSE06-D3(BJ)": 0.35, "rev-vdW-DF2": 0.34, "RPBE": 0.24, "ωB97M-V": 0.26}, "agreement": "The slab's 4 methods with dispersion span 0.14 eV, or 35% of r²SCAN+rVV10's value.", "zero_point_term_to_add_eV": {"r²SCAN+rVV10": -0.04}}, {"quantity": "largest rise", "definition": "Each method's own largest rise from one state to a later one, between the reactants and the products, among the states that it calculated. In r²SCAN+rVV10 it's from the path's start to the saddle.", "eV": {"r²SCAN+rVV10": 1.18, "CCSD(T) on a cluster": null, "HSE06-D3(BJ)": 0.99, "rev-vdW-DF2": 1.09, "RPBE": 1.38, "ωB97M-V": 0.91}, "agreement": "The slab's 4 methods with dispersion span 0.27 eV, or 23% of r²SCAN+rVV10's value.", "zero_point_term_to_add_eV": {"r²SCAN+rVV10": -0.07}}, {"quantity": "adsorption energy", "definition": "The energy of the path's start less that of the reactants apart. It's negative where the gas binds, before it reacts. Only places near the reacting sites were searched.", "eV": {"r²SCAN+rVV10": -0.42, "CCSD(T) on a cluster": null, "HSE06-D3(BJ)": -0.45, "rev-vdW-DF2": -0.33, "RPBE": 0.23, "ωB97M-V": -0.42}, "agreement": "The slab's 4 methods with dispersion agree on the sign, and span 0.12 eV, or 29% of r²SCAN+rVV10's value. RPBE, without dispersion, has the opposite sign to r²SCAN+rVV10.", "zero_point_term_to_add_eV": {"r²SCAN+rVV10": 0.01}}, {"quantity": "reaction energy", "definition": "The energy of the products apart less that of the reactants apart. It's negative where the step releases energy. The surface after was relaxed from this path's end, and may not be in its lowest form.", "eV": {"r²SCAN+rVV10": 0.45, "CCSD(T) on a cluster": null, "HSE06-D3(BJ)": 0.27, "rev-vdW-DF2": 0.49, "RPBE": 1.08, "ωB97M-V": 0.32}, "agreement": "The slab's 4 methods with dispersion agree on the sign, and span 0.22 eV, or 49% of r²SCAN+rVV10's value. RPBE, without dispersion, has the same sign as r²SCAN+rVV10.", "zero_point_term_to_add_eV": {"r²SCAN+rVV10": -0.04}}, {"quantity": "reaction energy to the lowest product found", "definition": "The same equation's energy, to the lowest product of a separate search over sites and conformers, which a learned potential proposed and DFT relaxed. No path to that product was calculated. This case's series take this value. Its route or site, before it relaxed: at an NH₂ bonded to one Si. In it N134 is bonded to H140, H137, Si86 and Ni160; Ni160 is bonded to C167, C163, C165 and N134.", "eV": {"r²SCAN+rVV10": 0.26, "HSE06-D3(BJ)": 0.1, "rev-vdW-DF2": 0.3, "RPBE": 0.8, "ωB97M-V": 0.11}, "agreement": "The slab's 4 methods with dispersion agree on the sign, and span 0.20 eV, or 77% of r²SCAN+rVV10's value. RPBE, without dispersion, has the same sign as r²SCAN+rVV10."}, {"quantity": "reaction energy before anything leaves", "definition": "The energy of the path's end less that of the reactants apart.", "eV": {"r²SCAN+rVV10": 0.36, "CCSD(T) on a cluster": null, "HSE06-D3(BJ)": 0.19, "rev-vdW-DF2": 0.43, "RPBE": 1.14, "ωB97M-V": 0.24}, "agreement": "The slab's 4 methods with dispersion agree on the sign, and span 0.24 eV, or 67% of r²SCAN+rVV10's value. RPBE, without dispersion, has the same sign as r²SCAN+rVV10.", "zero_point_term_to_add_eV": {"r²SCAN+rVV10": -0.02}}, {"quantity": "desorption energy of what leaves", "definition": "The energy of the products apart less that of the path's end. It includes the surface's relaxation afterwards, and no barrier to it was searched for.", "eV": {"r²SCAN+rVV10": 0.09, "CCSD(T) on a cluster": null, "HSE06-D3(BJ)": 0.09, "rev-vdW-DF2": 0.06, "RPBE": -0.06, "ωB97M-V": 0.08}, "agreement": "The slab's 4 methods with dispersion agree on the sign, and span 0.03 eV. RPBE, without dispersion, has the opposite sign to r²SCAN+rVV10.", "zero_point_term_to_add_eV": {"r²SCAN+rVV10": -0.02}}], "rate_constants": {"about": "log₁₀ of rates in s⁻¹ over one saddle at one site, by harmonic transition-state theory. Each takes its method's energies, and r²SCAN+rVV10's quantum vibrations of the atoms that the zero-point terms cover, with those under 50 cm⁻¹ raised to that. The spread is that of the methods with dispersion. It isn't the whole error, since tunnelling, other paths, anharmonic motion and the other atoms' entropy are left out. None is given where a barrier is too low for the theory, or from a molecule that the method binds by under 3kT. They haven't been checked against measurements, and aren't rates of growth or etching.", "tables": [{"of": "From the gas over the saddle. It's for a free site and an ideal gas at 1 Torr, and holds while adsorbed molecules mostly desorb again. None is given where they would mostly fill the site.", "rates": [{"celsius": 100, "log10_per_second": {"r²SCAN+rVV10": -7.8, "HSE06-D3(BJ)": -4.8, "rev-vdW-DF2": -7.9, "RPBE": -16.1, "ωB97M-V": -4.2}, "spread_in_decades": 3.7}, {"celsius": 200, "log10_per_second": {"r²SCAN+rVV10": -5.5, "HSE06-D3(BJ)": -3.1, "rev-vdW-DF2": -5.6, "RPBE": -12.0, "ωB97M-V": -2.6}, "spread_in_decades": 3.0}, {"celsius": 300, "log10_per_second": {"r²SCAN+rVV10": -4.0, "HSE06-D3(BJ)": -2.0, "rev-vdW-DF2": -4.0, "RPBE": -9.4, "ωB97M-V": -1.6}, "spread_in_decades": 2.4}, {"celsius": 400, "log10_per_second": {"r²SCAN+rVV10": -2.9, "HSE06-D3(BJ)": -1.2, "rev-vdW-DF2": -2.9, "RPBE": -7.5, "ωB97M-V": -0.8}, "spread_in_decades": 2.1}]}, {"of": "From the path's start over the saddle. The molecule can desorb instead, so this doesn't rank gases by how readily they react.", "rates": [{"celsius": 100, "log10_per_second": {"r²SCAN+rVV10": -1.4, "HSE06-D3(BJ)": 1.1, "rev-vdW-DF2": -0.3, "RPBE": null, "ωB97M-V": 2.3}, "spread_in_decades": 3.7}, {"celsius": 200, "log10_per_second": {"r²SCAN+rVV10": 1.9, "HSE06-D3(BJ)": 3.9, "rev-vdW-DF2": 2.8, "RPBE": null, "ωB97M-V": 4.8}, "spread_in_decades": 2.9}, {"celsius": 300, "log10_per_second": {"r²SCAN+rVV10": 4.0, "HSE06-D3(BJ)": 5.7, "rev-vdW-DF2": 4.8, "RPBE": null, "ωB97M-V": 6.4}, "spread_in_decades": 2.4}, {"celsius": 400, "log10_per_second": {"r²SCAN+rVV10": 5.5, "HSE06-D3(BJ)": 7.0, "rev-vdW-DF2": 6.2, "RPBE": null, "ωB97M-V": 7.6}, "spread_in_decades": 2.1}]}]}, "notes": ["CCSD(T) on a cluster gave no energy for the arriving gas, the path's start, the saddle, the path's end and the surface after the step. Its T₁ diagnostic of 0.029 is too large for one reference to be trusted."], "states": {"about": "All of these are r²SCAN+rVV10's, unless a key names another method. An atom's number is its place in the cell, and a bonded neighbour is any atom within about 1.3 times the sum of the covalent radii, which at a saddle can be a mere contact. Energies count from the surface before the step, with any arriving gas far away. An imaginary wavenumber is from DFT's curvature along a direction that the optimiser's model gave, so its size is a lower limit. Stiff vibrations are the harmonic ones above 1300 cm⁻¹, of the atoms around the reacting bonds alone. A slab's gap and edges are those of the whole thin slab at its k-points, surface states and underside included, so they aren't the material's own. Where a molecule has no bound empty level, its LUMO is a state of its box. The dipole is the whole cell's, and is positive where its positive end is on top.", "in_order": [{"state": "the surface before the step", "is": "a minimum", "stiff_vibrations_per_cm": [1534, 3525, 3625], "bonded_neighbours_Å": {"N134": "H140 1.01, H137 1.01, Si86 1.73"}, "bader_charges_e": {"N134": -1.57}, "gap_eV": {"r²SCAN+rVV10": 3.73, "HSE06-D3(BJ)": 4.21}, "band_edges_from_the_vacuum_eV": {"r²SCAN+rVV10": {"highest_filled": -4.25, "lowest_empty": -0.52}, "HSE06-D3(BJ)": {"highest_filled": -4.84, "lowest_empty": -0.63}}, "dipole_e_Å": 0.76}, {"state": "the arriving gas", "is": "a molecule of NiC₄O₄", "lengths_Å": {"Ni160–C161": 1.79}, "stiff_vibrations_per_cm": [2095, 2095, 2096, 2170], "bonded_neighbours_Å": {"Ni160": "C167 1.79, C163 1.79, C165 1.79, C161 1.79", "C161": "O162 1.14, Ni160 1.79"}, "bader_charges_e": {"Ni160": 0.61, "C161": 1.03}, "homo_lumo_gap_eV": {"r²SCAN+rVV10": 4.84, "HSE06-D3(BJ)": 5.98}}, {"state": "the path's start", "is": "a minimum", "energy_eV": -0.42, "lengths_Å": {"Ni160–N134": 4.25, "Ni160–C161": 1.79}, "stiff_vibrations_per_cm": [1532, 2083, 2084, 2097, 2165, 3506, 3606], "bonded_neighbours_Å": {"N134": "H140 1.01, H137 1.01, Si86 1.74", "Ni160": "C165 1.79, C167 1.79, C163 1.79, C161 1.79", "C161": "O162 1.14, Ni160 1.79"}, "bader_charges_e": {"N134": -1.56, "Ni160": 0.61, "C161": 1.03, "sum over the atoms from the gas": -0.03}, "gap_eV": {"r²SCAN+rVV10": 2.35, "HSE06-D3(BJ)": 3.5}, "dipole_e_Å": 0.68}, {"state": "the saddle", "is": "a saddle", "energy_eV": 0.76, "lengths_Å": {"Ni160–N134": 2.97, "Ni160–C161": 2.72}, "angles_deg": {"C161–Ni160–N134": 153}, "imaginary_wavenumber_per_cm": 119, "stiff_vibrations_per_cm": [1527, 2041, 2047, 2114, 2147, 3464, 3561], "bonded_neighbours_Å": {"N134": "H137 1.01, H140 1.02, Si86 1.75", "Ni160": "C163 1.77, C165 1.78, C167 1.78", "C161": "O162 1.13"}, "bader_charges_e": {"N134": -1.54, "Ni160": 0.6, "C161": 1.16}, "gap_eV": {"r²SCAN+rVV10": 1.46, "HSE06-D3(BJ)": 2.46}, "dipole_e_Å": 0.42}, {"state": "the path's end", "is": "a minimum", "energy_eV": 0.36, "lengths_Å": {"Ni160–N134": 2.1, "Ni160–C161": 3.62}, "stiff_vibrations_per_cm": [1572, 2004, 2025, 2094, 2184, 3181, 3493], "bonded_neighbours_Å": {"N134": "H137 1.02, H140 1.03, Si86 1.78, Ni160 2.10", "Ni160": "C163 1.76, C165 1.77, C167 1.78, N134 2.10", "C161": "O162 1.13"}, "bader_charges_e": {"N134": -1.53, "Ni160": 0.63, "C161": 1.21}, "gap_eV": {"r²SCAN+rVV10": 2.92, "HSE06-D3(BJ)": 3.98}, "dipole_e_Å": -0.03}, {"state": "the surface after the step", "is": "a minimum", "lengths_Å": {"Ni160–N134": 2.09}, "stiff_vibrations_per_cm": [1572, 2007, 2023, 2094, 3184, 3494], "bonded_neighbours_Å": {"N134": "H137 1.02, H140 1.03, Si86 1.78, Ni160 2.09", "Ni160": "C163 1.76, C165 1.77, C167 1.78, N134 2.09"}, "bader_charges_e": {"N134": -1.53, "Ni160": 0.63}, "gap_eV": {"r²SCAN+rVV10": 3.01, "HSE06-D3(BJ)": 4.08}, "band_edges_from_the_vacuum_eV": {"r²SCAN+rVV10": {"highest_filled": -5.17, "lowest_empty": -2.16}, "HSE06-D3(BJ)": {"highest_filled": -5.73, "lowest_empty": -1.65}}, "dipole_e_Å": 0.0}, {"state": "the leaving gas", "is": "a molecule of CO", "stiff_vibrations_per_cm": [2195], "bonded_neighbours_Å": {"C161": "O162 1.13"}, "bader_charges_e": {"C161": 1.21}, "homo_lumo_gap_eV": {"r²SCAN+rVV10": 7.82, "HSE06-D3(BJ)": 9.19}}]}, "structures": {"about": "Positions in Å of the reacting groups and the atoms that hold them, with the vacuum along +z. The slab is periodic in its plane, so two bonded atoms may be printed a cell apart. The minima and saddles are r²SCAN+rVV10's.", "the path's start": "Si86 1.54 9.81 13.02; N134 2.08 8.97 14.44; H137 1.95 9.51 15.28; H140 1.73 8.02 14.55; Ni160 4.35 7.57 17.74; C161 4.43 7.60 19.54; O162 4.48 7.62 20.67; C163 4.29 9.25 17.14; O164 4.26 10.34 16.80; C165 5.81 6.75 17.12; O166 6.76 6.22 16.76; C167 2.89 6.66 17.23; O168 1.96 6.07 16.93", "the saddle": "Si86 1.54 9.81 13.01; N134 2.02 8.95 14.45; H137 1.69 9.44 15.27; H140 1.66 8.00 14.46; Ni160 3.67 8.05 16.76; C161 4.18 7.77 19.41; O162 4.56 8.67 19.98; C163 3.68 9.79 17.06; O164 3.66 10.92 17.26; C165 5.18 7.14 16.53; O166 6.15 6.54 16.55; C167 2.20 7.08 17.05; O168 1.28 6.44 17.28", "the path's end": "Si86 1.52 9.83 13.00; N134 1.76 8.83 14.46; H137 0.88 8.98 14.96; H140 1.71 7.86 14.12; Ni160 2.91 8.69 16.20; C161 4.56 8.53 19.42; O162 5.41 9.25 19.24; C163 3.13 10.33 16.80; O164 3.26 11.36 17.31; C165 4.40 7.74 16.16; O166 5.32 7.10 16.43; C167 1.82 7.75 17.23; O168 1.18 7.12 17.96"}, "run_times": ["search for the step's paths with the learned potential PET-MAD and D3(BJ) (168 atoms): 6,224 s on 16 vCPUs (Intel Xeon).", "first guesses at the step's saddles with the learned potential PET-MAD and D3(BJ) (168 atoms): 521 s on 16 vCPUs (Intel Xeon).", "searches for saddles and their ends with a learned potential, and not DFT, 3 runs (168 atoms): 41 to 463 s each on one shared H100.", "turning groups about their bonds, with no energies: 4 s on 4 vCPUs (Intel Xeon).", "relaxations with a learned potential, and not DFT, 2 runs (166 to 168 atoms): 14 to 39 s each on one shared H100.", "checks of the proposed structures with the learned potential PET-MAD and D3(BJ), 2 runs (168 atoms): 86 to 266 s each on 8 vCPUs (AMD EPYC).", "r²SCAN+rVV10 relaxation in our DFT code, with the learned potential PET-MAD choosing the steps, 15 runs (159 to 168 atoms): 39 to 1,904 s each on 16 vCPUs (AMD EPYC, Intel Xeon).", "r²SCAN+rVV10 single point in our DFT code, with a search for lower electronic states, 13 runs (159 to 168 atoms): 52 to 281 s each on 16 vCPUs (AMD EPYC, AMD EPYC 9755, Intel Xeon, Intel Xeon 6975P-C).", "r²SCAN+rVV10 relaxation of a molecule in our DFT code, with the learned potential PET-MAD choosing the steps, 2 runs (2 to 9 atoms): 34 to 36 s each on 8 vCPUs (AMD EPYC, Intel Xeon).", "r²SCAN+rVV10 single point of a molecule in our DFT code, with a search for lower electronic states, 2 runs (2 to 9 atoms): 20 to 33 s each on 8 vCPUs (AMD EPYC, AMD EPYC 9755).", "r²SCAN+rVV10 search for saddles and their ends in our DFT code, with the learned potential PET-MAD choosing the steps (168 atoms): 3,612 s on 16 vCPUs (Intel Xeon).", "search for the lowest product with the learned potential PET-MAD and D3(BJ) (168 atoms): 579 s on 16 vCPUs (AMD EPYC).", "rev-vdW-DF2 single point in our DFT code, with a search for lower electronic states, 2 runs (159 to 166 atoms): 50 to 59 s each on 16 vCPUs (AMD EPYC).", "RPBE single point in our DFT code, with a search for lower electronic states, 2 runs (159 to 166 atoms): 32 to 72 s each on 16 vCPUs (AMD EPYC, Intel Xeon).", "HSE06-D3(BJ) single point in our DFT code, with a search for lower electronic states (166 atoms): 16 s on one H100.", "ωB97M-V single point in our DFT code, with a search for lower electronic states (166 atoms): 39 s on one H100.", "rev-vdW-DF2 single point of a molecule in our DFT code, with a search for lower electronic states, 2 runs (2 to 9 atoms): 20 to 54 s each on 8 vCPUs (AMD EPYC, Intel Xeon).", "RPBE single point of a molecule in our DFT code, with a search for lower electronic states, 2 runs (2 to 9 atoms): 12 to 14 s each on 8 vCPUs (AMD EPYC).", "HSE06-D3(BJ) single point of a molecule in our DFT code, with a search for lower electronic states (9 atoms): 9 s on one H100.", "ωB97M-V single point of a molecule in our DFT code, with a search for lower electronic states (9 atoms): 14 s on one H100.", "HSE06-D3(BJ) single point of a molecule in our DFT code, with a search for lower electronic states (2 atoms): 21 s on 8 vCPUs (AMD EPYC).", "ωB97M-V single point of a molecule in our DFT code, with a search for lower electronic states (2 atoms): 50 s on 8 vCPUs (Intel Xeon).", "HSE06-D3(BJ) single point in our DFT code, with a search for lower electronic states (159 atoms): 16 s on one H200.", "ωB97M-V single point in our DFT code, with a search for lower electronic states (159 atoms): 24 s on one H200.", "rev-vdW-DF2 single points on 4 structures in our DFT code, with a search for lower electronic states (168 atoms): 205 s on 16 vCPUs (AMD EPYC).", "RPBE single points on 4 structures in our DFT code, with a search for lower electronic states (168 atoms): 152 s on 16 vCPUs (AMD EPYC).", "HSE06-D3(BJ) single points on 4 structures in our DFT code, with a search for lower electronic states (168 atoms): 60 s on one H100.", "ωB97M-V single points on 4 structures in our DFT code, with a search for lower electronic states (168 atoms): 168 s on one H100.", "r²SCAN+rVV10 force constants by finite differences in our DFT code, 5 runs (159 to 168 atoms): 377 to 1,549 s each on 16 vCPUs (AMD EPYC, Intel Xeon).", "r²SCAN+rVV10 force constants by finite differences in our DFT code, 2 runs (2 to 9 atoms): 40 to 457 s each on 8 vCPUs (AMD EPYC, Intel Xeon).", "single points of a molecule or a capped cluster in HSE06-D3(BJ), ωB97M-V, r²SCAN+rVV10, in a triple-zeta basis, in our DFT code, 7 runs (2 to 16 atoms): 7 to 132 s each on 8 vCPUs (AMD EPYC, AMD EPYC 9755, Intel Xeon).", "CCSD(T) of a molecule or a capped cluster in a triple-zeta basis, with MP2 in a quadruple-zeta one, in our DFT code, 2 runs (2 to 7 atoms): 4 to 9 s each on 8 vCPUs (AMD EPYC, Intel Xeon).", "CCSD(T) of a molecule or a capped cluster in a triple-zeta basis, with MP2 in a quadruple-zeta one, in our DFT code (9 atoms): 94 s on 16 vCPUs (Intel Xeon 6975P-C).", "CCSD(T) of a molecule or a capped cluster in a triple-zeta basis, with MP2 in a quadruple-zeta one, in our DFT code, 4 runs (14 to 16 atoms): 58 to 228 s each on 32 vCPUs (AMD EPYC, Intel Xeon)."]}